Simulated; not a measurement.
{"material": "amorphous Sb₉As₇Se₈₄", "nominal_atomic_percent": {"As": 7.0, "Sb": 9.0, "Se": 84.0}, "how_its_cells_were_made": "A learned potential (a NEP) cooled 6 melts of about 100 atoms (starting temperature 1200 K) at 0.7 K/ps, under 0.3 GPa, and another, PET-MAD, annealed them. VASP, in r²SCAN+rVV10 without spin, then relaxed each glass's atoms and volume at 0 K. The melts were cooled under a load, which was chosen to bring six trial glasses near their measured densities. So fast a quench leaves more disorder than a real glass has, and the composition may really crystallise or unmix.", "cell": "Number 3 of 6. One cell's values scatter about the glass's.", "atoms_in_the_cell": {"As": 7, "Sb": 9, "Se": 84}, "structure": {"method": "A learned potential's quench, last relaxed in r²SCAN+rVV10 by our DFT code.", "cubic_cell_side_angstrom": 14.464, "positions_angstrom": {"As": [[11.62, 3.0, 3.78], [2.51, 0.39, 4.06], [5.24, 13.08, 5.81], [13.94, 5.59, 12.86], [13.98, 12.18, 5.47], [5.77, 6.99, 12.95], [1.33, 1.44, 0.57]], "Sb": [[0.73, 7.88, 1.47], [5.84, 6.07, 5.28], [4.91, 5.44, 8.71], [2.95, 8.83, 12.18], [11.74, 2.91, 10.78], [1.93, 7.01, 5.42], [8.42, 0.78, 13.67], [2.27, 14.12, 12.11], [1.36, 3.99, 8.76]], "Se": [[4.12, 12.73, 13.43], [7.75, 5.5, 10.73], [11.88, 0.19, 1.73], [0.44, 13.91, 13.91], [12.06, 11.42, 0.58], [3.22, 4.04, 3.58], [11.52, 0.57, 11.96], [5.61, 2.61, 9.77], [3.53, 11.67, 4.76], [9.56, 7.8, 8.7], [11.45, 11.53, 12.78], [5.56, 2.6, 1.08], [3.01, 7.29, 8.85], [8.91, 1.49, 7.25], [7.81, 10.15, 2.45], [14.22, 0.72, 9.87], [8.48, 12.75, 0.25], [12.16, 5.73, 0.08], [5.63, 6.54, 2.74], [2.54, 4.44, 1.36], [7.32, 11.4, 13.07], [13.32, 11.66, 11.39], [7.63, 5.26, 2.41], [11.63, 11.65, 4.97], [13.12, 6.06, 6.89], [12.72, 6.24, 10.88], [8.65, 12.35, 8.07], [8.61, 9.46, 13.09], [4.29, 11.85, 2.52], [13.64, 0.04, 4.91], [7.81, 7.79, 5.35], [2.45, 11.09, 13.47], [11.52, 9.21, 1.27], [11.45, 5.39, 3.55], [1.92, 10.57, 10.1], [7.62, 8.53, 7.56], [2.07, 6.71, 10.89], [13.85, 9.36, 10.94], [1.65, 1.42, 8.65], [3.76, 7.39, 14.22], [10.23, 14.34, 6.21], [4.16, 12.99, 8.0], [5.43, 9.94, 1.93], [3.26, 0.54, 1.76], [0.47, 8.82, 6.76], [0.39, 5.3, 1.8], [13.78, 3.76, 7.14], [3.38, 4.02, 7.09], [9.31, 2.24, 3.48], [11.7, 8.25, 11.5], [5.83, 1.23, 13.65], [10.22, 3.43, 12.84], [4.15, 4.24, 10.86], [7.54, 7.93, 14.45], [5.2, 10.89, 8.34], [7.83, 11.18, 4.5], [8.27, 3.08, 5.32], [9.27, 5.49, 8.88], [7.66, 3.16, 10.93], [13.19, 8.83, 2.83], [4.66, 0.83, 5.04], [11.06, 5.81, 5.84], [7.15, 13.84, 1.98], [4.25, 7.97, 6.08], [14.04, 3.34, 11.95], [12.67, 0.0, 8.19], [2.47, 8.41, 3.26], [10.16, 5.73, 13.31], [11.11, 9.9, 6.42], [2.68, 2.04, 13.11], [7.18, 4.26, 0.37], [13.96, 13.99, 2.61], [1.54, 2.6, 4.37], [0.28, 8.77, 13.26], [10.63, 11.03, 8.41], [10.08, 14.07, 10.36], [12.1, 2.51, 1.46], [5.48, 8.77, 11.37], [7.88, 0.1, 11.25], [7.08, 11.37, 9.61], [1.88, 10.48, 7.67], [8.47, 13.45, 3.83], [14.06, 12.49, 7.82], [6.9, 0.48, 7.78]]}}, "density": {"method": "The volume that VASP's r²SCAN+rVV10 gave after the learned potential's quench.", "known_error": "It was about 4% under the measured density in 32 chalcogenide glasses and films.", "g_per_cm3": 4.53}, "thermal_conductivity": {"method": "Calculated by the harmonic theory of Allen and Feldman, in r²SCAN+rVV10 without spin, by our plane-wave PAW DFT code. That relaxed the cell's atoms again at its volume, to 0.003 eV/Å, and found its force constants by perturbation theory, at 300 eV and Γ. They were interpolated to 4×4×4 wavevectors, with the long-ranged forces of the Born charges. A mode's diffusivity sums its couplings to the others by the heat flux, and we gave that sum's delta function a Gaussian's standard deviation of 0.34 meV, which is four spacings of the lower half of the modes. The modes have Bose–Einstein statistics, and the structure is frozen at every temperature. Anharmonicity, the long free paths of sound waves, any electrons' heat and a film's interfaces are left out.", "known_error": "It usually reads low, and it failed its check on changes. For about 35 chalcogenide glasses and films at room temperature, it gave a median of about 0.75 of the measured value, and 0.6 to 1.15 for eight in ten. Most bulk selenides read about 0.7, as did Ge₂Sb₂Te₅, the best-measured film, while one laboratory's films and two Te-rich glasses mostly read high. It followed the changes among bulk Ge–Ga–Se glasses, but among like tellurides it did worse than assuming none. Other temperatures are unchecked, and many such glasses soften or crystallise below 600 K.", "at_300_k_w_per_m_k": 0.132, "along_x_y_and_z_at_300_k_w_per_m_k": [0.134, 0.135, 0.126], "by_temperature_w_per_m_k": {"100 K": 0.122, "150 K": 0.128, "200 K": 0.13, "250 K": 0.131, "300 K": 0.132, "400 K": 0.132, "500 K": 0.133, "600 K": 0.133}}, "run_times": ["r²SCAN+rVV10 relaxation, perturbation theory with a field and Allen–Feldman sums in our DFT code (100 atoms): 1,250 s on 16 vCPUs (AMD EPYC)."]}